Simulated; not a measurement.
{"formula": "GaAs", "crystal": "GaAs", "space_group": "F-43m", "property": "how much a point defect lowers the lattice thermal conductivity", "of": {"defect": "Li on Ga's site", "site": "4a (0, 0, 0)", "charge": -2, "unpaired_electrons": 0, "guest's_distance_from_that_site_in_r²SCAN_Å": 0.0, "masses_amu": {"Li": 6.9, "Ga": 69.7}, "1e20_per_cm3_as_percent_of_the_atoms": 0.23}, "series": ["Defects on Ga's site in GaAs, at a charge of −2, as scatterers of heat", "Li on Ga's site in GaAs, at each charge, as a scatterer of heat", "Li on Ga's site in different crystals, at a charge of −2, as a scatterer of heat"], "method": {"programs": "VASP 6.6.1 for the forces, phono3py 4.13 for three-phonon scattering and the Boltzmann equation, FourPhonon 1.3 for four-phonon scattering, and our own scripts for the sum over the three lowest branches, isotope scattering (by Tamura's formula), relaxations, force constants and T-matrix", "steps": ["The defect's spin and starting structure were taken from a separate search of ours in VASP, among several structures. By that search's energies in r²SCAN, set against HSE06's band edges, this is its stable charge for Fermi levels from 0.12 to 1.36 eV above the valence-band top, in a gap of 1.36 eV.", "It was relaxed in r²SCAN in supercells of 64 and 216 sites, and from r²SCAN's structure in HSE06 and in PBEsol in 64, each at that method's own lattice constants, in a uniform background charge. Since one k-point can distort a defect in the small supercell, r²SCAN relaxed it there with 4 symmetric ones, and the force that one alone then leaves was taken out of the other two methods' relaxations. Its distances and stretching constants are given for the large supercell in r²SCAN, and for the small one in the other two.", "In each of those, force constants were calculated for the guest and its first neighbours, and for any far-moved or spin-bearing atoms and their neighbours, by moves of ±0.02 Å, with symmetry used for equivalent atoms. In r²SCAN's small supercell that was done for the nearest 17 atoms, out to about the second neighbours, and every method takes the outer ones' part from there. HSE06 and PBEsol take the change from the small supercell to the large one from r²SCAN. Further out, to about 11 Å, the change in the force constants comes from the defect's strain and the pure crystal's third-order constants.", "Each phonon's rate of scattering is the T-matrix's, which holds to all orders for one defect in an endless crystal (after Mingo and others, 2010). It's averaged over the defect's orientations, multiplied by the concentration, and added to the phonon's other rates. A rate that is given for a frequency is a weighted mean over the phonons within about 12% of it, each scaled to it as the fourth power (or within about 20% and as the square, for the pure crystal's). So near a sharp resonance it can be far from the rate at that very frequency. Mass and bonds interfere, so their separate parts don't add up to the whole. A resonance here is a frequency at which one scattering channel's phase shift rises through an odd multiple of π/2, where that channel scatters as strongly as it can. It may be sharp or very broad, and is counted only if the shift goes on by at least 0.1π before it falls back. The shifts are found with the crystal's spectrum smoothed over about 0.2% of its highest frequency, so a resonance that needs a sharper feature of that spectrum, such as a flat band's edge, isn't counted. In 200 tests on coarser grids of frequencies and wavevectors, 96% gave the same result within 3%. In the others the lowest resonance moved by up to 60%, or was found on only one grid.", "The pure crystal was relaxed in each method, at 0 K and with no thermal expansion. HSE06's was relaxed in r²SCAN with the hybrid's change in the forces and stress added, as found in a supercell of 64 atoms.", "Its harmonic force constants come from moving each atom by ±0.02 Å, in r²SCAN in a supercell of 216 atoms. HSE06's and PBEsol's are those, plus the method's own difference from r²SCAN in 64 atoms. Each supercell has one k-point, away from Γ, and a cutoff of 420 eV. The host's Ga has its d shell in the PAW core. The dipoles' long-range part has VASP's Born charges in PBEsol, and the electronic permittivity in r²SCAN from our DFT code. It's multiplied by 1.01 in HSE06 and 0.88 in PBEsol, as fitted to their distant force constants.", "Its third- and fourth-order constants were fitted to the forces in small, randomly shaken supercells, in r²SCAN and in PBEsol. HSE06 has no fit of its own. It takes r²SCAN's, with the third order multiplied by 1.03, the ratio of the two methods' cubic forces in one shaken supercell.", "The conductivity is the lattice's alone, with three-phonon, four-phonon and natural isotope scattering, and is a mean over directions unless one is named. Relaxation times were summed over a mesh of 29,791 wavevectors, except in the three lowest branches, which our own script summed over 6,000 distinct ones that crowd towards Γ. There the three- and four-phonon rates are interpolated, with the three-phonon ones near Γ calculated on meshes two and four times as fine. For longer waves than were calculated, both are taken to fall as the square of the frequency. What the full solution of the Boltzmann equation adds to the relaxation times' result was taken from a mesh of 9,261 wavevectors, and the tunnelling between branches was added."], "known_error": "This method missed our pass mark against measurements at 300 K. For 11 impurities that give few free carriers, r²SCAN's added thermal resistivity is typically off by a factor of 1.6, either way, where the mark was 1.5. The worst three are off by 2.5 to 3, and the conductivity itself typically by 22%. Of 21 pairs of their samples that differ clearly, 15 are in the right order. A twelfth impurity gave no result. It's much worse for dopants that give free carriers. For five in Si, 3C-SiC and GaN, the measured added resistivity is typically four times r²SCAN's, and can be far more, probably because the carriers' own scattering is left out. So these values aren't those of a crystal with that many free carriers. The change in the force constants is cut off beyond the nearest atoms, in every method alike. Against r²SCAN's own forces for a frozen sound wave, on ten dopants, that put the bonds' part of the scattering off by about 10% in the middle of the acoustic band, and by a typical factor of 1.5 (2.7 at worst) at the lowest frequencies tested, either way. Against published calculations of 12 defects, r²SCAN's added resistivity is within 40% for nine. For three shallow dopants it's about two to four times smaller than theirs, which we haven't explained."}, "results": {"r²SCAN": {"mean_conductivity_at_300_K_without_free_carriers_W_per_m_K": {"pure": 43.2, "1e17 per cm³": 43.1, "1e18 per cm³": 42.7, "1e19 per cm³": 39.2, "1e20 per cm³": 24.9, "1e21 per cm³": 10.2}, "defects_per_cm3_that_lower_it_by": {"a tenth": 1.1e+19, "half": 1.5e+20}, "with_1e20_defects_per_cm3": {"fall_at_300_K_percent": 42, "added_thermal_resistivity_at_300_K_m_K_per_kW": 17, "conductivity_at_300_K_with_part_of_the_scattering_W_per_m_K": {"the change of mass alone": 35.4, "the change of the bonds alone": 24.6}, "other_conductivities_W_per_m_K": {"at 200 K": {"pure": 70.5, "with_defects": 34.2}, "at 400 K": {"pure": 30.7, "with_defects": 19.8}, "at 600 K": {"pure": 19.0, "with_defects": 14.0}, "with boundaries that limit free paths to 20 nm, at 300 K": {"pure": 7.19, "with_defects": 5.49}, "with boundaries that limit free paths to 100 nm, at 300 K": {"pure": 16.6, "with_defects": 10.3}, "with boundaries that limit free paths to 1000 nm, at 300 K": {"pure": 31.2, "with_defects": 16.9}}, "below_which_half_of_the_heat_is_carried_by_relaxation_times_at_300_K": {"frequency_THz": {"pure": 1.8}, "free_path_nm": {"pure": 190}}, "mean_scattering_rates_of_phonons_at_300_K_per_ns": {"0.5 THz": {"by_the_defects": 0.057, "by_their_mass_alone": 0.0086, "by_their_bonds_alone": 0.05, "in_the_pure_crystal": 2.2}, "1 THz": {"by_the_defects": 1.1, "by_their_mass_alone": 0.15, "by_their_bonds_alone": 1.1, "in_the_pure_crystal": 4.8}, "1.5 THz": {"by_the_defects": 11, "by_their_mass_alone": 0.91, "by_their_bonds_alone": 15, "in_the_pure_crystal": 9.0}, "2 THz": {"by_the_defects": 50, "by_their_mass_alone": 4.9, "by_their_bonds_alone": 84, "in_the_pure_crystal": 30}, "3 THz": {"by_the_defects": 47, "by_their_mass_alone": 40, "by_their_bonds_alone": 49, "in_the_pure_crystal": 49}, "4 THz": {"by_the_defects": 53, "by_their_mass_alone": 14, "by_their_bonds_alone": 46, "in_the_pure_crystal": 85}}}, "lowest_resonance": "none up to 4.7 THz, below which over 90% of the pure crystal's heat is carried", "the_guest's_neighbours": [{"to": "4 As", "distance_Å": 2.42, "stretching_constant_eV_per_Å2": 3.4}], "Ga's_neighbours_in_the_pure_crystal": [{"to": "4 As", "distance_Å": 2.46, "stretching_constant_eV_per_Å2": 5.9}], "principal_stiffnesses_against_moving_that_atom_alone_eV_per_Å2": {"Li": [4.8, 4.8, 4.8], "Ga in the pure crystal": [9.6, 9.6, 9.6]}}, "HSE06": {"mean_conductivity_at_300_K_without_free_carriers_W_per_m_K": {"pure": 46.9, "1e17 per cm³": 46.9, "1e18 per cm³": 46.4, "1e19 per cm³": 42.4, "1e20 per cm³": 26.5, "1e21 per cm³": 10.8}, "defects_per_cm3_that_lower_it_by": {"a tenth": 1e+19, "half": 1.4e+20}, "with_1e20_defects_per_cm3": {"fall_at_300_K_percent": 44, "added_thermal_resistivity_at_300_K_m_K_per_kW": 16, "conductivity_at_300_K_with_part_of_the_scattering_W_per_m_K": {"the change of mass alone": 38.3, "the change of the bonds alone": 25.9}, "other_conductivities_W_per_m_K": {"at 200 K": {"pure": 76.5, "with_defects": 36.3}, "at 400 K": {"pure": 33.4, "with_defects": 21.1}, "at 600 K": {"pure": 20.8, "with_defects": 15.0}, "with boundaries that limit free paths to 20 nm, at 300 K": {"pure": 7.42, "with_defects": 5.63}, "with boundaries that limit free paths to 100 nm, at 300 K": {"pure": 17.3, "with_defects": 10.5}, "with boundaries that limit free paths to 1000 nm, at 300 K": {"pure": 33.3, "with_defects": 17.5}}, "below_which_half_of_the_heat_is_carried_by_relaxation_times_at_300_K": {"frequency_THz": {"pure": 1.8}, "free_path_nm": {"pure": 220}}, "mean_scattering_rates_of_phonons_at_300_K_per_ns": {"0.5 THz": {"by_the_defects": 0.055, "by_their_mass_alone": 0.0082, "by_their_bonds_alone": 0.048, "in_the_pure_crystal": 1.9}, "1 THz": {"by_the_defects": 1.1, "by_their_mass_alone": 0.14, "by_their_bonds_alone": 1.0, "in_the_pure_crystal": 4.4}, "1.5 THz": {"by_the_defects": 9.8, "by_their_mass_alone": 0.84, "by_their_bonds_alone": 14, "in_the_pure_crystal": 7.9}, "2 THz": {"by_the_defects": 50, "by_their_mass_alone": 4.4, "by_their_bonds_alone": 90, "in_the_pure_crystal": 27}, "3 THz": {"by_the_defects": 46, "by_their_mass_alone": 39, "by_their_bonds_alone": 49, "in_the_pure_crystal": 50}, "4 THz": {"by_the_defects": 58, "by_their_mass_alone": 20, "by_their_bonds_alone": 52, "in_the_pure_crystal": 70}}}, "lowest_resonance": "none up to 4.8 THz, below which over 90% of the pure crystal's heat is carried", "the_guest's_neighbours": [{"to": "4 As", "distance_Å": 2.41, "stretching_constant_eV_per_Å2": 3.4}], "Ga's_neighbours_in_the_pure_crystal": [{"to": "4 As", "distance_Å": 2.45, "stretching_constant_eV_per_Å2": 6.1}], "principal_stiffnesses_against_moving_that_atom_alone_eV_per_Å2": {"Li": [4.8, 4.8, 4.8], "Ga in the pure crystal": [10.0, 10.0, 10.0]}}, "PBEsol": {"mean_conductivity_at_300_K_without_free_carriers_W_per_m_K": {"pure": 36.9, "1e17 per cm³": 36.9, "1e18 per cm³": 36.4, "1e19 per cm³": 32.9, "1e20 per cm³": 20.7, "1e21 per cm³": 8.86}, "defects_per_cm3_that_lower_it_by": {"a tenth": 8.8e+18, "half": 1.4e+20}, "with_1e20_defects_per_cm3": {"fall_at_300_K_percent": 44, "added_thermal_resistivity_at_300_K_m_K_per_kW": 21, "conductivity_at_300_K_with_part_of_the_scattering_W_per_m_K": {"the change of mass alone": 31.6, "the change of the bonds alone": 20.6}, "other_conductivities_W_per_m_K": {"at 200 K": {"pure": 61.0, "with_defects": 28.8}, "at 400 K": {"pure": 26.2, "with_defects": 16.4}, "at 600 K": {"pure": 16.1, "with_defects": 11.5}, "with boundaries that limit free paths to 20 nm, at 300 K": {"pure": 6.14, "with_defects": 4.66}, "with boundaries that limit free paths to 100 nm, at 300 K": {"pure": 13.6, "with_defects": 8.28}, "with boundaries that limit free paths to 1000 nm, at 300 K": {"pure": 25.8, "with_defects": 13.4}}, "below_which_half_of_the_heat_is_carried_by_relaxation_times_at_300_K": {"frequency_THz": {"pure": 1.6}, "free_path_nm": {"pure": 250}}, "mean_scattering_rates_of_phonons_at_300_K_per_ns": {"0.5 THz": {"by_the_defects": 0.093, "by_their_mass_alone": 0.011, "by_their_bonds_alone": 0.085, "in_the_pure_crystal": 1.9}, "1 THz": {"by_the_defects": 2.2, "by_their_mass_alone": 0.19, "by_their_bonds_alone": 2.3, "in_the_pure_crystal": 5.0}, "1.5 THz": {"by_the_defects": 31, "by_their_mass_alone": 1.3, "by_their_bonds_alone": 72, "in_the_pure_crystal": 11}, "2 THz": {"by_the_defects": 63, "by_their_mass_alone": 6.9, "by_their_bonds_alone": 68, "in_the_pure_crystal": 44}, "3 THz": {"by_the_defects": 46, "by_their_mass_alone": 40, "by_their_bonds_alone": 51, "in_the_pure_crystal": 70}, "4 THz": {"by_the_defects": 69, "by_their_mass_alone": 10, "by_their_bonds_alone": 63, "in_the_pure_crystal": 130}}}, "lowest_resonance": "none up to 4.3 THz, below which over 90% of the pure crystal's heat is carried", "the_guest's_neighbours": [{"to": "4 As", "distance_Å": 2.4, "stretching_constant_eV_per_Å2": 3.5}], "Ga's_neighbours_in_the_pure_crystal": [{"to": "4 As", "distance_Å": 2.46, "stretching_constant_eV_per_Å2": 5.9}], "principal_stiffnesses_against_moving_that_atom_alone_eV_per_Å2": {"Li": [4.7, 4.7, 4.7], "Ga in the pure crystal": [9.3, 9.3, 9.3]}}}, "agreement": "At 300 K, 1e20 of these defects per cm³ lower the mean conductivity by 42% in r²SCAN, 44% in HSE06 and 44% in PBEsol. So the methods roughly agree on the added resistivity, whose largest value is 1.29 times the smallest. Beside that of the Ga that it replaces, the guest's mean stiffness is 50% lower in r²SCAN, 52% lower in HSE06 and 49% lower in PBEsol. In every method the change of the bonds alone scatters more than that of mass. None of them has a resonance in the range that was searched.", "structure": {"host": {"cell_in_Å": {"r²SCAN": {"a": 5.672}, "HSE06": {"a": 5.667}, "PBEsol": {"a": 5.683}}, "sites_in_r²SCAN": [["Ga", "4a", 0.0, 0.0, 0.0], ["As", "4c", 0.25, 0.25, 0.25]], "starting_structure": "a measured one from the Crystallography Open Database"}, "the_guest's_place_in_r²SCAN_as_fractions_of_the_cell": [0.0, 0.0, 0.0], "nearby_atoms_in_r²SCAN_in_Å_from_the_guest_with_x_along_a_and_y_in_the_plane_of_a_and_b": [["Li", 0.0, 0.0, 0.0], ["As", 1.4, 1.4, 1.4], ["As", -1.4, -1.4, 1.4], ["As", -1.4, 1.4, -1.4], ["As", 1.4, -1.4, -1.4], ["Ga", 2.81, 2.81, 0.06], ["Ga", -2.81, -2.81, 0.06], ["Ga", -2.81, 0.06, -2.81], ["Ga", -0.06, 2.81, -2.81], ["Ga", 2.81, 0.06, 2.81], ["Ga", -0.06, -2.81, 2.81], ["Ga", 2.81, -2.81, -0.06], ["Ga", 0.06, -2.81, -2.81], ["Ga", 2.81, -0.06, -2.81], ["Ga", -2.81, 2.81, -0.06], ["Ga", -2.81, -0.06, 2.81], ["Ga", 0.06, 2.81, 2.81]]}, "notes": {"on all the methods": ["These values are for this defect alone, spread at random, with no clusters or precipitates. The higher concentrations may be far more than the crystal can dissolve.", "A charged defect comes with free carriers or with other defects that balance its charge, and their own scattering is left out, as is any heat that carriers conduct. For a shallow dopant, the free carriers can scatter more than the dopant does.", "The charge's pull on the ions is included only within the supercell. In 16 tests in r²SCAN, carrying it on to 11 Å by Coulomb's law typically raised the added resistivity by about 10% (from −4 to +21%), so it's probably a little low here, unless other charges screen that pull. The rates at the lowest frequencies typically rose by half, and at most nearly threefold, while some others fell. In 56 more tests it moved the lowest resonance by over 10% in about a tenth, and at most by a factor of two.", "Spin–orbit coupling is left out.", "In r²SCAN, the added resistivity at 1e20 per cm³ changes by 1% without the finest mesh of wavevectors, by relaxation times, and by 18% if the second neighbours' own force constants come from the strain alone. So the change in the bonds reaches far, and some of it probably lies beyond the atoms that were moved.", "In the small supercell, one k-point leaves a force of up to 0.10 eV/Å in r²SCAN on the structure that was relaxed with several. So the defect feels its periodic images strongly there, and the other methods' differences from r²SCAN are less sure.", "The pure crystal's own force constants and scattering rates were calculated once beforehand, in 113 core-hours, which the runs below leave out.", "VASP prints its BRMIX warning once in a charged cell's first, rough run, since that starts from neutral atoms' density. That one is harmless."], "on r²SCAN": ["Left free, it lost some of the symmetry of r²SCAN's structure in the small supercell, but gained under 1 meV by that. The single k-point lacks that symmetry too and is the likely cause, so it was relaxed again with the symmetry held, and that is the structure used."], "on PBEsol": ["Left free, it lost some of the symmetry of r²SCAN's structure in the small supercell, but gained under 1 meV by that. The single k-point lacks that symmetry too and is the likely cause, so it was relaxed again with the symmetry held, and that is the structure used."]}, "run_times": ["r²SCAN relaxation in VASP, 3 runs (64 to 216 atoms): 451 to 666 s each on 32 vCPUs (AMD EPYC).", "r²SCAN relaxation in VASP (64 atoms): 92 s on 16 vCPUs (AMD EPYC).", "r²SCAN force constants in VASP (64 atoms): 957 s on 16 vCPUs (AMD EPYC).", "the change in the force constants, and the supercell's stability, 4 runs: 1 to 3 s each on 4 vCPUs (AMD EPYC, Intel Xeon).", "r²SCAN force constants in VASP, 2 runs (216 atoms): 1,086 to 1,314 s each on 32 vCPUs (AMD EPYC, Intel Xeon).", "the T-matrix, and the Boltzmann equation in phono3py, 3 runs: 365 to 561 s each on 16 vCPUs (AMD EPYC).", "the scattering's phase shifts, for any resonances, 3 runs: 80 to 84 s each on 16 vCPUs (AMD EPYC, Intel Xeon).", "HSE06 relaxation in VASP (64 atoms): 268 s on 16 vCPUs (AMD EPYC).", "HSE06 force constants in VASP (64 atoms): 1,350 s on 16 vCPUs (AMD EPYC).", "PBEsol relaxation in VASP, 2 runs (64 atoms): 64 to 84 s each on 16 vCPUs (Intel Xeon).", "PBEsol force constants in VASP (64 atoms): 156 s on 16 vCPUs (AMD EPYC)."]}